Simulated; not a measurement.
{"formula": "Co3Ge2", "space_group": "R-3m", "property": "surface energy and work function", "of": {"face": "(1 0 -1 1)", "termination": "CoGe, with Ge at 0.92 Å beneath it as cut"}, "method": {"name": "r²SCAN on a slab", "program": "dft", "known_error": "In our r²SCAN tests on four faces of Fe and Ni, work functions were 0.25 to 1.0 eV too low, and Fe's mean surface energy matched measurement; other magnets' are untested."}, "notes": ["The slab was started in the crystal's magnetic order, and no other was tried at the face.", "The surface stress is rough: in our test on one face of a metal, it went from 0.8 to 1.9 N/m with the mesh and the thickness.", "The moments are sizes, for each element's outermost atoms, however deep those lie. Each is within a sphere whose radius is about 0.4 of its atom's shortest bond, so a change in that bond at the face changes the value by that alone.", "The cut breaks 25.7 Co–Ge (2.39 to 2.49 Å) and 12.9 Co–Co (2.49 Å) bonds per nm², for the two new faces together.", "The slab is bare and stoichiometric. A learned potential (PET-OMat) chose its cut and starting positions, from which r²SCAN relaxed it. A reconstruction may have been missed, and no other thickness was tried.", "The remaining notes are on the crystal's structure and ground state.", "r²SCAN puts the magnetic metals Cr, Fe and Co too low in energy beside many of their compounds, so one that has been made can seem unstable, most of all where that element is among its competing phases.", "r²SCAN can give a metal moments that are too large, or that the real one lacks, and can choose the wrong order."], "caution": "The crystal's structure or ground state is in some doubt; see the notes after the results.", "values": {"surface_energy_J_per_m2": 1.4, "work_function_eV": 4.68, "tensile_surface_stress_averaged_over_directions_N_per_m": 2.0, "outer_atoms_move_out_from_slab_middle_A": {"Ge": 0.07, "Co": -0.16}, "moment_within_spheres_of_topmost_atoms_μB": {"Co": 1.86}, "their_moment_within_spheres_in_the_crystal_μB": {"Co": 1.14}}, "structure": {"cell": {"a": 4.943, "c": 18.397}, "sites": [["Co", "18h", 0.1656, 0.8344, 0.4384], ["Ge", "6c", 0, 0, 0.1176], ["Ge", "6c", 0, 0, 0.3321]], "relaxed_in": "r²SCAN", "starting_structure": "a calculated one from the Open Quantum Materials Database", "slab": {"atoms": 60, "thickness_A": 12.5, "surface_cell": {"a": 4.94, "b": 12.59, "gamma": 90.0}}}, "ground_state": {"method": "r²SCAN", "program": "dft", "energy_above_hull_meV_per_atom": 59, "magnetic_order": "antiferromagnetic"}, "notes_on_the_results": {"notes": ["The remaining notes are on the crystal's structure and ground state.", "Learned potentials relaxed some other structures of this formula and put them higher, and DFT didn't calculate them, so one may still be lower."]}, "run_times": {"this_property": ["The learned potential PET-OMat, first guess at the structure, which DFT may not use (20 atoms): 11 s on 4 vCPUs (AMD EPYC).", "The learned potential PET-OMat, screening and relaxations of candidate slabs, 3 runs (at most 96 atoms): from 47 s (1 face) to 91 s (7 faces) on 16 vCPUs (AMD EPYC), summing to 3.1 min.", "r²SCAN relaxation in a fixed cell, 3 runs (spin-polarised, cell with vacuum): from 51 s (20 atoms, 64 k-points, 5 steps) to 3.9 min (60 atoms, 24 k-points, 4 steps) on 16 vCPUs (Intel Xeon), summing to 8.4 min.", "r²SCAN single point, 6 runs (spin-polarised): from 87 s (20 atoms, 121 k-points, cell with vacuum) to 5.6 min (20 atoms, 748 k-points) on 16 vCPUs (Intel Xeon), summing to 22 min.", "Together these used 8.9 vCPU-hours.", "These runs were for 3 cuts of its faces together."]}}